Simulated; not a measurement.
{"formula": "RuB", "space_group": "P-6m2", "property": "core-level shift in X-ray photoemission", "of": {"line": "Ru 3d", "reference": "ruthenium, in space group 194"}, "method": {"name": "r²SCAN without spin–orbit coupling, with a core electron lifted to the Fermi level on one atom in a supercell of 54 atoms, and the valence electrons relaxed (ΔSCF). Our own script subtracts the reference crystal's result", "program": "VASP 6.6.1", "known_error": "In our tests on 43 lines of metals it missed the measured shifts by 0.3 eV on average, and Pd's and Pt's in intermetallics were about 0.6 too high."}, "notes": ["A positive shift is a higher binding energy than the reference's. The initial-state part is from the level's depth in the ground state, and the screening part is positive where the hole is screened less well than in the reference. Satellites, vibrations and surfaces are left out.", "The level's depth is from the crystal's own cell, and the screening part from two runs of the supercell with the same settings, with the hole and without. There the hole's atom is a species of its own, and the others may have softer PAW files.", "The reference was calculated at its measured structure."], "values": {"binding_energy_from_the_fermi_level_eV": 280.23, "binding_energy_shift_eV": 0.23, "initial_state_part_eV": -0.09, "screening_part_eV": 0.32, "counted_from": "the Fermi level", "reference_counted_from": "the Fermi level"}, "structure": {"cell": {"a": 2.857, "c": 2.845}, "sites": [["Ru", "1a", 0, 0, 0], ["B", "1d", "1/3", "2/3", 0.5]], "relaxed_in": "r²SCAN", "starting_structure": "a calculated one from the Materials Cloud three-dimensional crystals database, as copied in the data set Massive Atomic Diversity"}, "ground_state": {"method": "r²SCAN", "program": "our DFT code", "energy_above_hull_meV_per_atom": 0, "magnetic_order": "none"}, "run_times": {"this_property": ["VASP, r²SCAN ground state with its core levels, 2 runs (2 atoms): 26 s (23×23×23 k-mesh) and 35 s (9,216 k-points) on 16 vCPUs (AMD EPYC).", "VASP, r²SCAN ΔSCF core-level binding energy from a ground state and a core-hole run, 2 runs (4×4×4 k-mesh): 7.2 min (36 atoms) and 11 min (54 atoms) on 16 vCPUs.", "Together these used 5.2 vCPU-hours.", "Its runs, timed or not, include those on its reference."]}}